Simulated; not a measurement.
{"series": "Responses to fields and strains: AlN with 16 X on cation sites, in a cell of 48 formula units, as a film at -3% strain", "what_changes": "the element X", "about": "These values are gathered from the members' own records, and the series may have further members that aren't given here. A pair of members is compared in the methods that have both. The methods disagree on it if two put it in opposite orders, each by more than any stated margin, and it's otherwise too close to tell if one is within that margin. Signs are counted likewise. A percentage is null where the mean size is within the margin. Agreement between methods doesn't show that they're right.", "quantities": [{"quantity": "the wurtzite phase's static permittivity along c", "methods_and_checks": ["DFT, for one domain at 0 K, from structures that the learned potential PET-MAD proposed. Each functional has its own relaxations. Against measurements, the static permittivity of stress-free cells in r²SCAN+rVV10 had errors of −35 to +15% (9 values) in AlN and its alloys."], "members": [{"member": "Sc", "r²SCAN+rVV10": 11.16, "r²SCAN": 11.19, "PBEsol": 11.88, "LDA": 11.69}, {"member": "Y", "r²SCAN+rVV10": 12.21, "r²SCAN": 12.27, "PBEsol": 12.87, "LDA": 12.62}, {"member": "Gd", "r²SCAN+rVV10": 12.5, "r²SCAN": 12.55, "PBEsol": 13.14, "LDA": 12.92}, {"member": "La", "r²SCAN+rVV10": 18.21, "r²SCAN": 18.59, "PBEsol": 18.83, "LDA": 18.63}, {"member": "Lu", "r²SCAN+rVV10": 10.79, "r²SCAN": 10.83, "PBEsol": 11.43, "LDA": 11.19}, {"member": "In", "r²SCAN+rVV10": 9.9, "r²SCAN": 9.97, "PBEsol": 10.55, "LDA": 10.2}], "agreement": {"margin": 0.05, "all methods": {"on_each_member's_sign": {"agree": 6, "disagree": 0}, "on_each_pair's_order": {"agree": 15, "disagree": 0}}, "r²SCAN against r²SCAN+rVV10": {"on_each_member's_sign": {"agree": 6, "disagree": 0}, "on_each_pair's_order": {"agree": 15, "disagree": 0}, "mean_difference": 0.105, "mean_absolute_difference_as_percent_of_the_mean_size": 0.8, "mean_absolute_difference_in_changes_between_members_as_percent_of_their_mean_size": 3.9}, "PBEsol against r²SCAN+rVV10": {"on_each_member's_sign": {"agree": 6, "disagree": 0}, "on_each_pair's_order": {"agree": 15, "disagree": 0}, "mean_difference": 0.655, "mean_absolute_difference_as_percent_of_the_mean_size": 5.3, "mean_absolute_difference_in_changes_between_members_as_percent_of_their_mean_size": 1.2}, "LDA against r²SCAN+rVV10": {"on_each_member's_sign": {"agree": 6, "disagree": 0}, "on_each_pair's_order": {"agree": 15, "disagree": 0}, "mean_difference": 0.413, "mean_absolute_difference_as_percent_of_the_mean_size": 3.3, "mean_absolute_difference_in_changes_between_members_as_percent_of_their_mean_size": 2.6}}}, {"quantity": "the wurtzite phase's e33, in C/m²", "methods_and_checks": ["DFT, for one domain at 0 K, from structures that the learned potential PET-MAD proposed. Each functional has its own relaxations. Against measurements, the constants e of stress-free cells in r²SCAN+rVV10 had errors of −13 to +24% (14 values) in AlN and its alloys."], "members": [{"member": "Sc", "r²SCAN+rVV10": 1.49, "r²SCAN": 1.41, "PBEsol": 1.56, "LDA": 1.68}, {"member": "Y", "r²SCAN+rVV10": 1.34, "r²SCAN": 1.28, "PBEsol": 1.41, "LDA": 1.47}, {"member": "Gd", "r²SCAN+rVV10": 1.01, "r²SCAN": 0.96, "PBEsol": 1.08, "LDA": 1.13}, {"member": "La", "r²SCAN+rVV10": 0.32, "r²SCAN": 0.05, "PBEsol": 0.58, "LDA": 0.68}, {"member": "Lu", "r²SCAN+rVV10": 1.31, "r²SCAN": 1.25, "PBEsol": 1.36, "LDA": 1.42}, {"member": "In", "r²SCAN+rVV10": 0.86, "r²SCAN": 0.81, "PBEsol": 0.86, "LDA": 0.91}], "agreement": {"margin": 0.015, "all methods": {"on_each_member's_sign": {"agree": 6, "disagree": 0}, "on_each_pair's_order": {"agree": 15, "disagree": 0}}, "r²SCAN against r²SCAN+rVV10": {"on_each_member's_sign": {"agree": 6, "disagree": 0}, "on_each_pair's_order": {"agree": 15, "disagree": 0}, "mean_difference": -0.095, "mean_absolute_difference_as_percent_of_the_mean_size": 9.0, "mean_absolute_difference_in_changes_between_members_as_percent_of_their_mean_size": 15.7}, "PBEsol against r²SCAN+rVV10": {"on_each_member's_sign": {"agree": 6, "disagree": 0}, "on_each_pair's_order": {"agree": 15, "disagree": 0}, "mean_difference": 0.0867, "mean_absolute_difference_as_percent_of_the_mean_size": 8.2, "mean_absolute_difference_in_changes_between_members_as_percent_of_their_mean_size": 17.9}, "LDA against r²SCAN+rVV10": {"on_each_member's_sign": {"agree": 6, "disagree": 0}, "on_each_pair's_order": {"agree": 15, "disagree": 0}, "mean_difference": 0.16, "mean_absolute_difference_as_percent_of_the_mean_size": 15.2, "mean_absolute_difference_in_changes_between_members_as_percent_of_their_mean_size": 23.7}}}, {"quantity": "the wurtzite phase's d33 with its plane clamped, in pm/V", "methods_and_checks": ["DFT, for one domain at 0 K, from structures that the learned potential PET-MAD proposed. Each functional has its own relaxations. Against measurements, the constants d of stress-free cells in r²SCAN+rVV10 had errors of −22 to +28% (9 values) in AlN and its alloys."], "members": [{"member": "Sc", "r²SCAN+rVV10": 5.08, "r²SCAN": 4.77, "PBEsol": 5.77, "LDA": 6.07}, {"member": "Y", "r²SCAN+rVV10": 4.78, "r²SCAN": 4.59, "PBEsol": 5.36, "LDA": 5.36}, {"member": "Gd", "r²SCAN+rVV10": 3.51, "r²SCAN": 3.37, "PBEsol": 3.99, "LDA": 3.97}, {"member": "La", "r²SCAN+rVV10": 1.41, "r²SCAN": 0.27, "PBEsol": 2.43, "LDA": 2.65}, {"member": "Lu", "r²SCAN+rVV10": 4.47, "r²SCAN": 4.28, "PBEsol": 4.96, "LDA": 4.96}, {"member": "In", "r²SCAN+rVV10": 2.14, "r²SCAN": 2.03, "PBEsol": 2.24, "LDA": 2.26}], "agreement": {"margin": 0.05, "all methods": {"on_each_member's_sign": {"agree": 6, "disagree": 0}, "on_each_pair's_order": {"agree": 14, "disagree": 1}}, "r²SCAN against r²SCAN+rVV10": {"on_each_member's_sign": {"agree": 6, "disagree": 0}, "on_each_pair's_order": {"agree": 15, "disagree": 0}, "mean_difference": -0.347, "mean_absolute_difference_as_percent_of_the_mean_size": 9.7, "mean_absolute_difference_in_changes_between_members_as_percent_of_their_mean_size": 20.8}, "PBEsol against r²SCAN+rVV10": {"on_each_member's_sign": {"agree": 6, "disagree": 0}, "on_each_pair's_order": {"agree": 14, "disagree": 1}, "mean_difference": 0.56, "mean_absolute_difference_as_percent_of_the_mean_size": 15.7, "mean_absolute_difference_in_changes_between_members_as_percent_of_their_mean_size": 19.5}, "LDA against r²SCAN+rVV10": {"on_each_member's_sign": {"agree": 6, "disagree": 0}, "on_each_pair's_order": {"agree": 14, "disagree": 1}, "mean_difference": 0.647, "mean_absolute_difference_as_percent_of_the_mean_size": 18.1, "mean_absolute_difference_in_changes_between_members_as_percent_of_their_mean_size": 26.7}}}, {"quantity": "the wurtzite phase's thickness coupling kt², in %", "methods_and_checks": ["DFT, for one domain at 0 K, from structures that the learned potential PET-MAD proposed. Each functional has its own relaxations. Against measurements, the coupling of stress-free cells in r²SCAN+rVV10 had errors of −4 to +94% (7 values) in AlN and its alloys."], "members": [{"member": "Sc", "r²SCAN+rVV10": 7.1, "r²SCAN": 6.4, "PBEsol": 7.9, "LDA": 9.0}, {"member": "Y", "r²SCAN+rVV10": 5.6, "r²SCAN": 5.1, "PBEsol": 6.2, "LDA": 6.6}, {"member": "Gd", "r²SCAN+rVV10": 3.1, "r²SCAN": 2.8, "PBEsol": 3.6, "LDA": 3.8}, {"member": "La", "r²SCAN+rVV10": 0.3, "r²SCAN": 0.0, "PBEsol": 0.8, "LDA": 1.1}, {"member": "Lu", "r²SCAN+rVV10": 5.8, "r²SCAN": 5.3, "PBEsol": 6.2, "LDA": 6.6}, {"member": "In", "r²SCAN+rVV10": 2.1, "r²SCAN": 1.8, "PBEsol": 2.0, "LDA": 2.2}], "agreement": {"margin": 0.15, "all methods": {"on_each_member's_sign": {"agree": 5, "disagree": 0, "too_close_to_tell": 1}, "on_each_pair's_order": {"agree": 14, "disagree": 0, "too_close_to_tell": 1}}, "r²SCAN against r²SCAN+rVV10": {"on_each_member's_sign": {"agree": 5, "disagree": 0, "too_close_to_tell": 1}, "on_each_pair's_order": {"agree": 15, "disagree": 0}, "mean_difference": -0.433, "mean_absolute_difference_as_percent_of_the_mean_size": 10.8, "mean_absolute_difference_in_changes_between_members_as_percent_of_their_mean_size": 5.9}, "PBEsol against r²SCAN+rVV10": {"on_each_member's_sign": {"agree": 6, "disagree": 0}, "on_each_pair's_order": {"agree": 14, "disagree": 0, "too_close_to_tell": 1}, "mean_difference": 0.45, "mean_absolute_difference_as_percent_of_the_mean_size": 12.1, "mean_absolute_difference_in_changes_between_members_as_percent_of_their_mean_size": 10.7}, "LDA against r²SCAN+rVV10": {"on_each_member's_sign": {"agree": 6, "disagree": 0}, "on_each_pair's_order": {"agree": 14, "disagree": 0, "too_close_to_tell": 1}, "mean_difference": 0.883, "mean_absolute_difference_as_percent_of_the_mean_size": 22.1, "mean_absolute_difference_in_changes_between_members_as_percent_of_their_mean_size": 20.8}}}, {"quantity": "the wurtzite phase's C33, in GPa", "methods_and_checks": ["DFT, for one domain at 0 K, from structures that the learned potential PET-MAD proposed. Each functional has its own relaxations. Against measurements, the stiffness of stress-free cells in r²SCAN+rVV10 had errors of −16 to +14% (19 values) in AlN and its alloys."], "members": [{"member": "Sc", "r²SCAN+rVV10": 294.0, "r²SCAN": 296.0, "PBEsol": 271.0, "LDA": 277.0}, {"member": "Y", "r²SCAN+rVV10": 281.0, "r²SCAN": 279.0, "PBEsol": 262.0, "LDA": 275.0}, {"member": "Gd", "r²SCAN+rVV10": 288.0, "r²SCAN": 285.0, "PBEsol": 272.0, "LDA": 286.0}, {"member": "La", "r²SCAN+rVV10": 226.0, "r²SCAN": 200.0, "PBEsol": 239.0, "LDA": 255.0}, {"member": "Lu", "r²SCAN+rVV10": 294.0, "r²SCAN": 293.0, "PBEsol": 274.0, "LDA": 286.0}, {"member": "In", "r²SCAN+rVV10": 403.0, "r²SCAN": 399.0, "PBEsol": 381.0, "LDA": 403.0}], "agreement": {"margin": 1.5, "all methods": {"on_each_member's_sign": {"agree": 6, "disagree": 0}, "on_each_pair's_order": {"agree": 12, "disagree": 2, "too_close_to_tell": 1}}, "r²SCAN against r²SCAN+rVV10": {"on_each_member's_sign": {"agree": 6, "disagree": 0}, "on_each_pair's_order": {"agree": 14, "disagree": 0, "too_close_to_tell": 1}, "mean_difference": -5.67, "mean_absolute_difference_as_percent_of_the_mean_size": 2.1, "mean_absolute_difference_in_changes_between_members_as_percent_of_their_mean_size": 16.1}, "PBEsol against r²SCAN+rVV10": {"on_each_member's_sign": {"agree": 6, "disagree": 0}, "on_each_pair's_order": {"agree": 13, "disagree": 0, "too_close_to_tell": 2}, "mean_difference": -14.5, "mean_absolute_difference_as_percent_of_the_mean_size": 6.3, "mean_absolute_difference_in_changes_between_members_as_percent_of_their_mean_size": 21.4}, "LDA against r²SCAN+rVV10": {"on_each_member's_sign": {"agree": 6, "disagree": 0}, "on_each_pair's_order": {"agree": 12, "disagree": 1, "too_close_to_tell": 2}, "mean_difference": -0.667, "mean_absolute_difference_as_percent_of_the_mean_size": 3.5, "mean_absolute_difference_in_changes_between_members_as_percent_of_their_mean_size": 27.7}}}]}